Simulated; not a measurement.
{"formula": "Pb4V2O4(Se2O5)(SeO3)4", "space_group": "Fdd2", "property": "relaxed structure and ground state", "method": {"name": "PBEsol", "program": "VASP 6.6.1", "in_general": "The crystal is relaxed with density functional theory in VASP, a plane-wave PAW code, using PBEsol, a GGA functional, with spin. DFT starts from a learned potential's guess (PET-MAD or PET-OMat) where that lies near the starting structure, and from the starting structure too where the guess goes far. A few collinear magnetic orders are tried wherever a moment survives, and the relaxation keeps the starting symmetry unless such an order lowers it. All this is at 0 K, for perfectly ordered crystals, without zero-point energy, spin–orbit coupling, a Hubbard U or long-range dispersion forces. VASP gives the energies, forces and stresses, and our own optimiser moves the atoms and the cell, with the stress corrected for the finite cutoff.", "caveats": ["Spin–orbit coupling, which is left out, may narrow this gap. In our tests on 186 insulators with lead, pooled over methods from PBE and r²SCAN to hybrids and G₀W₀, it took 0.3 eV off the gap in the median, and up to 1.4."]}, "structure": {"cell": {"a": 12.218, "b": 24.954, "c": 13.054}, "sites": [["Pb", "16b", 0.1042, 0.2116, 0], ["Pb", "16b", 0.1196, 0.1296, 0.7211], ["V", "16b", 0.109, 0.1329, 0.2572], ["Se", "16b", 0.099, 0.0595, 0.9605], ["Se", "16b", 0.1066, 0.4504, 0.7256], ["Se", "16b", 0.1206, 0.0288, 0.5084], ["O", "8a", 0, 0, 0.4438], ["O", "16b", 0.0155, 0.4272, 0.5362], ["O", "16b", 0.0288, 0.4038, 0.7935], ["O", "16b", 0.0449, 0.2108, 0.5631], ["O", "16b", 0.0469, 0.0566, 0.8389], ["O", "16b", 0.0608, 0.0554, 0.6145], ["O", "16b", 0.0613, 0.1683, 0.1613], ["O", "16b", 0.0663, 0.2238, 0.8044], ["O", "16b", 0.07, 0.1569, 0.3959], ["O", "16b", 0.0744, 0.3302, 0.4632], ["O", "16b", 0.0846, 0.3704, 0.204]], "relaxed_in": "PBEsol", "starting_structure": "a measured one from the Crystallography Open Database", "before_relaxation": {"space_group": "Fdd2", "cell": {"a": 12.215, "b": 25.029, "c": 13.015}, "sites": [["Pb", "16b", 0.1076, 0.2117, 0], ["Pb", "16b", 0.1216, 0.1295, 0.722], ["V", "16b", 0.1074, 0.1321, 0.2568], ["Se", "16b", 0.0979, 0.0598, 0.9608], ["Se", "16b", 0.1096, 0.4501, 0.7256], ["Se", "16b", 0.118, 0.0287, 0.5089], ["O", "8a", 0, 0, 0.4459], ["O", "16b", 0.0154, 0.427, 0.5333], ["O", "16b", 0.0303, 0.4059, 0.7921], ["O", "16b", 0.0435, 0.2107, 0.5601], ["O", "16b", 0.0477, 0.0562, 0.8403], ["O", "16b", 0.0582, 0.0557, 0.6135], ["O", "16b", 0.0593, 0.1678, 0.1602], ["O", "16b", 0.0693, 0.2258, 0.8046], ["O", "16b", 0.0697, 0.1571, 0.3961], ["O", "16b", 0.0772, 0.3317, 0.4604], ["O", "16b", 0.0874, 0.3697, 0.2046]]}}, "values": {"volume_Å3_per_atom": 15.08, "density_g_per_cm3": 5.81, "formation_energy_eV_per_atom": -1.298, "band_gap_eV": 2.3, "least_direct_gap_eV": 2.32, "magnetic_order": "none"}, "measured": ["Measured at an unlisted temperature: a = 12.215 Å, b = 25.029 Å and c = 13.015 Å (Yeon et al., Inorganic Chemistry, 2011; COD 4327891). The relaxed volume is the same. In the measured cell, the relaxed fractional coordinates put every atom within 0.07 Å of its measured place."], "notes_on_the_results": {"notes": ["Relaxed Pb₄V₂O₄(Se₂O₅)(SeO₃)₄: space group Fdd2, 66 atoms in the primitive cell, 15.08 Å³ per atom, 5.81 g/cm³", "Neighbours: Pb1 has 7 O at 2.42 to 2.90 Å [2 more O at 3.11 Å]. Pb2 has 6 O at 2.42 to 2.79 Å [2 more O at 3.03 to 3.10 Å]. V has 5 O (2 at 1.64 to 1.65 and 3 at 1.93 to 1.97 Å, the nearest two 110° apart). Se1, Se2 and Se3 have 3 O at 1.68 to 1.84 Å [SeO₃ trigonal pyramid]. O1 has 2 Se at 1.84 Å (126° apart). O2 has 1 Se at 1.74 Å and 1 V at 1.93 Å (Se–O–V 129°). O3 and O9 have 1 Se at 1.74 to 1.75 Å, 1 V at 1.97 Å (Se–O–V 128 to 131°) and 1 Pb at 2.70 to 2.79 Å. O4 has 1 Se at 1.68 Å and 1 Pb at 2.78 Å (Se–O–Pb 112°). O5 has 1 Se at 1.71 Å and 3 Pb (1 at 2.54, 1 at 2.67 and 1 at 2.90 Å). O6 has 1 Se at 1.70 Å and 1 Pb at 2.42 Å (Se–O–Pb 130°). O7 and O10 have 1 V at 1.64 to 1.65 Å and 1 Pb at 2.42 to 2.47 Å (V–O–Pb 135 to 146°). O8 and O11 have 1 Se at 1.68 to 1.72 Å and 2 Pb at 2.47 to 2.67 Å. The shortest Pb–V distance is 3.81 Å and Pb–Pb 3.98 Å.", "DFT ends in this structure both from the starting structure and from a learned potential's guess.", "Formation energy: −1.298 eV per atom, from fcc Pb (space group Fm-3m), bcc V (space group Im-3m), trigonal Se (space group P3_121) and O₂ molecules.", "Magnetism: no moments survive from a start with parallel spins.", "Band gap (PBEsol): 2.30 eV, indirect, from Γ to a point near k = (0.6, 0, 0). The least direct gap is 2.32 eV, at Γ. Spin–orbit coupling, which is left out, may narrow this gap. In our tests on 186 insulators with lead, pooled over methods from PBE and r²SCAN to hybrids and G₀W₀, it took 0.3 eV off the gap in the median, and up to 1.4. Here k is in the reciprocal axes of the conventional cell."]}, "run_times": {"this_calculation": ["The learned potential PET-OMat, first guess at the structure, which DFT may not use (66 atoms): 19 s on 4 vCPUs (Intel Xeon).", "VASP, PBEsol single point, 3 runs (66 atoms): from 13 min to 20 min (both of those: 9 k-points, spin-polarised, light settings) on 32 vCPUs (Intel Xeon), summing to 52 min.", "The learned potential PET-OMat, finite-difference Hessian to precondition DFT's relaxation, 2 runs (66 atoms): 19 s each on 4 vCPUs (Intel Xeon).", "VASP, PBEsol relaxation, 2 runs (66 atoms, 9 k-points): 36 min (6 steps) and 43 min (8 steps) on 32 vCPUs (Intel Xeon).", "VASP, PBEsol single point with band energies (66 atoms, 9 k-points, bands at 63 k-points): 78 min on 32 vCPUs (AMD EPYC).", "Together these used 111 vCPU-hours."]}}